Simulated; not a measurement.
{"formula": "V3Mn2Al3", "space_group": "Immm", "property": "Bader charges", "method": {"name": "r²SCAN, with Bader's analysis of the density", "program": "our DFT code", "known_error": "In our tests on over 100 crystals, our DFT code's and VASP's mean charges of an element differed by 0.01 e in the median, and by about 0.3 e at most, in perchlorates, where our DFT code's match a calculation with all the electrons."}, "notes": ["Sites are numbered by element in the order of the structure's list, and are given only where an element's atoms differ by 0.05 e or more.", "A Bader charge is not an oxidation state: in a salt it's usually smaller, and in an alloy it also counts how the atoms share the space.", "Our own script averages the atoms' charges, and gives any maximum of the density on a bond between two like atoms of a non-metal or metalloid to those atoms.", "Electrons between the atoms, as in an electride, count as an atom's unless the density has a maximum there.", "The remaining notes are on the crystal's structure and ground state.", "r²SCAN can give a metal moments that are too large, or that the real one lacks, and can choose the wrong order.", "r²SCAN's large moments on V made several metals' volumes over 5% too large in our tests."], "values": {"mean_charges_e": {"V": 0.35, "Mn": -0.65, "Al": 0.08}, "charges_of_unlike_sites_e": {"V1": 0.21, "V2": 0.42, "Al1": -0.16, "Al2": 0.2}, "mean_basin_volumes_Å3": {"V": 13.1, "Mn": 15.5, "Al": 13.9}}, "structure": {"cell": {"a": 4.164, "b": 4.242, "c": 12.692}, "sites": [["V", "2a", 0, 0, 0], ["V", "4j", 0.5, 0, 0.1321], ["Mn", "4i", 0, 0, 0.2477], ["Al", "2c", 0.5, 0.5, 0], ["Al", "4j", 0.5, 0, 0.3673]], "relaxed_in": "r²SCAN", "starting_structure": "a calculated one from the Alexandria database"}, "ground_state": {"method": "r²SCAN", "program": "our DFT code", "energy_above_hull_meV_per_atom": 34, "magnetic_order": "ferrimagnetic"}, "run_times": {"this_property": ["Our DFT code, r²SCAN single point with Bader charges (8 atoms, 768 k-points, spin-polarised): 38 s on 16 vCPUs (Intel Xeon)."]}}